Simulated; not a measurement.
{"material": "amorphous B₀.₅Si₀.₅N₁.₁₇ on SiGe", "family": "amorphous insulators on silicon, germanium and other cubic channels", "design": {"channel": "SiGe", "host": "Si", "guest": "B", "share": 0.5, "nitrogen": 1}, "what": "one cell of amorphous B₀.₅Si₀.₅N₁.₁₇", "formula": "B33N77Si33", "method": "Quenched from the melt with the learned potential PET-MAD, which also gave the vibrations, and relaxed with its cell in r²SCAN (our DFT code). The gap with vibrations is from one snapshot, so its difference from the gap at rest is noisy. A gap is at Γ. It passes over one filled level for every 20 anions, and up to as many empty ones that are spread over fewer than ten atoms. The optical permittivity is from r²SCAN in VASP.", "check_against_measurements": {"summary": "This method failed its check, against internal photoemission from one group on 12 channels and photoemission from seven groups on silicon. Between channels, a change in the insulator's conduction edge over the channel's valence edge was 0.68 eV off (root mean square), where 0.5 was allowed and predicting no change gives 0.70. A change of insulator was 0.69 eV off for electrons, against 0.64, and 0.87 for holes, against 0.92. Without silica, both were about twice as far off as predicting no change. Against internal photoemission, the conduction edges of insulators other than silica lay 0.5 eV too low on silicon, on average, and 0.5 eV too high on germanium. Barriers for holes were 0.7 eV too high on average, and Al₂O₃'s and HfO₂'s on silicon 0.9 to 2.3 eV too high. Nine of the alloy channels weren't compared, SiGe among them. The channel's gap, which the barrier for electrons subtracts, is unchecked, as are the density, the permittivity and the bonds.", "properties": {}}, "caveats": ["By our own rule, a cell is partly crystallised if its cations' strongest Bragg peak is over half a perfect crystal's. Glassy ones have 0.15 to 0.4 of it, and some lie between.", "The hybrid's gaps of these glasses can miss those of real films by about 2 eV either way. Silica's is 9.9 eV against a measured 8.9 (Afanas'ev and Stesmans, 2000)."], "quench_ps": 14.1, "partly_crystallised": false, "density_g_cm3": 2.484, "optical_permittivity_zz": 3.676, "gap_ev": {"r2scan": 3.768, "hse06": 4.627, "dielectric_dependent_pbe0": 5.583, "dielectric_dependent_pbe0_with_vibrations": 5.483}, "cations": {"B": {"anions_around": 3.0, "median_bond_angstrom": 1.467}, "Si": {"anions_around": 4.0, "median_bond_angstrom": 1.734}}, "largest_force_left_ev_angstrom": 0.054, "structure_from_learned_potential": {"lattice_angstrom": [[11.665, 0.0, 0.0], [0.0, 11.665, 0.0], [0.0, 0.0, 11.665]], "sites_fractional": [["Si", 0.2564, 0.1111, 0.3418], ["N", 0.0979, 0.6885, 0.7062], ["N", 0.9803, 0.9239, 0.7209], ["N", 0.6481, 0.0096, 0.9722], ["N", 0.333, 0.1349, 0.6019], ["B", 0.4499, 0.3896, 0.6398], ["N", 0.4046, 0.3324, 0.5435], ["B", 0.8177, 0.1881, 0.223], ["B", 0.785, 0.3827, 0.8368], ["N", 0.1065, 0.4226, 0.2169], ["Si", 0.3787, 0.792, 0.6027], ["N", 0.9633, 0.6702, 0.334], ["N", 0.6099, 0.8004, 0.3014], ["B", 0.7196, 0.6478, 0.0745], ["N", 0.3416, 0.7008, 0.0738], ["N", 0.8102, 0.839, 0.9283], ["N", 0.7417, 0.6701, 0.1918], ["N", 0.1312, 0.1246, 0.7216], ["B", 0.7203, 0.9235, 0.529], ["Si", 0.0046, 0.7917, 0.7678], ["N", 0.5309, 0.8379, 0.1066], ["B", 0.2252, 0.4277, 0.2578], ["B", 0.8661, 0.7555, 0.0029], ["Si", 0.6008, 0.5153, 0.9554], ["B", 0.1718, 0.6428, 0.6206], ["Si", 0.4824, 0.127, 0.2289], ["N", 0.2258, 0.2799, 0.7958], ["N", 0.3732, 0.4771, 0.6907], ["Si", 0.6485, 0.0714, 0.3457], ["N", 0.7005, 0.1647, 0.5967], ["N", 0.7874, 0.0937, 0.3017], ["B", 0.7794, 0.7843, 0.8145], ["Si", 0.7159, 0.544, 0.5197], ["N", 0.3424, 0.0911, 0.2236], ["Si", 0.9672, 0.8047, 0.3972], ["N", 0.0607, 0.7559, 0.9047], ["B", 0.0193, 0.1298, 0.2345], ["N", 0.2926, 0.6749, 0.6071], ["N", 0.7967, 0.3208, 0.7324], ["Si", 0.9382, 0.5503, 0.4145], ["N", 0.1237, 0.3706, 0.9815], ["N", 0.3163, 0.2267, 0.4037], ["N", 0.4392, 0.8033, 0.4644], ["Si", 0.4258, 0.3653, 0.0765], ["Si", 0.6349, 0.2932, 0.1213], ["B", 0.1586, 0.4701, 0.4623], ["N", 0.9405, 0.7678, 0.1037], ["N", 0.7221, 0.3955, 0.4988], ["Si", 0.2735, 0.1553, 0.7323], ["N", 0.0037, 0.5325, 0.8598], ["N", 0.9087, 0.1477, 0.6612], ["B", 0.5423, 0.8072, 0.796], ["B", 0.3, 0.5493, 0.6173], ["N", 0.0419, 0.4441, 0.4299], ["N", 0.4948, 0.24, 0.1319], ["N", 0.2407, 0.0105, 0.4535], ["N", 0.6358, 0.588, 0.6312], ["N", 0.3513, 0.0764, 0.8229], ["Si", 0.4898, 0.6946, 0.1089], ["N", 0.2603, 0.591, 0.8835], ["B", 0.7115, 0.067, 0.0694], ["N", 0.0361, 0.9895, 0.5369], ["Si", 0.1018, 0.9472, 0.2314], ["N", 0.8177, 0.9781, 0.576], ["B", 0.351, 0.224, 0.5225], ["N", 0.3346, 0.927, 0.6417], ["B", 0.6391, 0.6758, 0.2729], ["Si", 0.9923, 0.374, 0.296], ["Si", 0.0772, 0.7493, 0.0541], ["Si", 0.8496, 0.9751, 0.2307], ["N", 0.568, 0.3709, 0.6807], ["N", 0.8565, 0.853, 0.3091], ["N", 0.2709, 0.1663, 0.0107], ["B", 0.329, 0.0947, 0.1016], ["N", 0.663, 0.7754, 0.7849], ["N", 0.8645, 0.392, 0.9321], ["N", 0.5751, 0.4076, 0.0478], ["B", 0.8784, 0.7046, 0.6031], ["B", 0.3017, 0.019, 0.5617], ["N", 0.7376, 0.1855, 0.1109], ["B", 0.3781, 0.7991, 0.3631], ["B", 0.9365, 0.913, 0.5899], ["Si", 0.5176, 0.939, 0.996], ["N", 0.6806, 0.8017, 0.5371], ["Si", 0.6271, 0.732, 0.6504], ["N", 0.4763, 0.8822, 0.8647], ["Si", 0.1605, 0.465, 0.0886], ["N", 0.1473, 0.6128, 0.0595], ["Si", 0.7397, 0.4273, 0.3502], ["Si", 0.3681, 0.4953, 0.8404], ["B", 0.9038, 0.252, 0.7249], ["B", 0.5701, 0.8822, 0.2141], ["B", 0.2783, 0.7831, 0.1598], ["N", 0.5532, 0.1871, 0.3481], ["N", 0.5262, 0.6157, 0.2338], ["N", 0.8539, 0.5957, 0.5351], ["B", 0.2621, 0.6356, 0.0042], ["N", 0.4031, 0.0257, 0.0275], ["Si", 0.5986, 0.5016, 0.7427], ["N", 0.5059, 0.5408, 0.8488], ["N", 0.9345, 0.7946, 0.5406], ["N", 0.8722, 0.4602, 0.3127], ["N", 0.7105, 0.4879, 0.8461], ["N", 0.1333, 0.0983, 0.2688], ["N", 0.6794, 0.3352, 0.2605], ["Si", 0.872, 0.7279, 0.2297], ["B", 0.8105, 0.0976, 0.607], ["B", 0.5708, 0.3076, 0.3227], ["N", 0.6572, 0.5626, 0.3744], ["B", 0.3428, 0.0884, 0.9412], ["Si", 0.1162, 0.629, 0.8437], ["Si", 0.2448, 0.2942, 0.9399], ["N", 0.6354, 0.9785, 0.4561], ["B", 0.5429, 0.5255, 0.3131], ["Si", 0.8619, 0.5401, 0.9035], ["N", 0.6057, 0.6399, 0.0269], ["N", 0.9793, 0.02, 0.1867], ["N", 0.819, 0.6383, 0.9941], ["Si", 0.5807, 0.8428, 0.435], ["N", 0.4913, 0.7666, 0.689], ["Si", 0.0081, 0.3884, 0.8931], ["N", 0.1663, 0.8408, 0.1342], ["N", 0.1849, 0.5223, 0.5729], ["N", 0.0884, 0.8812, 0.3648], ["N", 0.2995, 0.4222, 0.1512], ["N", 0.7745, 0.966, 0.1069], ["N", 0.5442, 0.032, 0.6928], ["N", 0.9438, 0.2351, 0.2445], ["N", 0.866, 0.7294, 0.7366], ["B", 0.1214, 0.9608, 0.4565], ["N", 0.0061, 0.2909, 0.7847], ["B", 0.7477, 0.9268, 0.993], ["N", 0.3296, 0.7996, 0.266], ["Si", 0.4301, 0.9743, 0.7541], ["Si", 0.3694, 0.366, 0.4057], ["N", 0.4933, 0.4063, 0.3348], ["N", 0.3655, 0.3798, 0.94], ["N", 0.2526, 0.4481, 0.377], ["N", 0.5677, 0.0063, 0.2371], ["B", 0.6141, 0.096, 0.6411], ["Si", 0.6942, 0.3112, 0.6194], ["B", 0.1122, 0.2356, 0.7665], ["Si", 0.0251, 0.0508, 0.6673]]}, "structure_after_r2scan": {"lattice_angstrom": [[11.736, 0.245, 0.034], [0.245, 11.571, 0.195], [0.034, 0.195, 11.637]], "sites_fractional": [["Si", 0.2555, 0.1143, 0.3401], ["N", 0.1003, 0.6863, 0.709], ["N", 0.98, 0.923, 0.7184], ["N", 0.6485, 0.0145, 0.97], ["N", 0.3258, 0.1346, 0.6005], ["B", 0.4472, 0.386, 0.6395], ["N", 0.404, 0.3303, 0.5424], ["B", 0.8048, 0.2029, 0.2279], ["B", 0.7838, 0.3853, 0.8391], ["N", 0.1069, 0.4216, 0.216], ["Si", 0.3786, 0.7918, 0.6059], ["N", 0.965, 0.6696, 0.3357], ["N", 0.6123, 0.7974, 0.3064], ["B", 0.7211, 0.6479, 0.0756], ["N", 0.3434, 0.7013, 0.0741], ["N", 0.8098, 0.839, 0.9255], ["N", 0.7434, 0.6711, 0.1922], ["N", 0.1274, 0.1207, 0.7215], ["B", 0.7214, 0.922, 0.5322], ["Si", 0.0037, 0.7899, 0.7667], ["N", 0.5355, 0.8384, 0.1094], ["B", 0.2254, 0.4294, 0.2554], ["B", 0.8669, 0.7534, 0.0021], ["Si", 0.5988, 0.5208, 0.9532], ["B", 0.1723, 0.646, 0.619], ["Si", 0.4825, 0.1267, 0.2311], ["N", 0.2179, 0.2772, 0.7928], ["N", 0.3712, 0.4759, 0.6891], ["Si", 0.6512, 0.0677, 0.3438], ["N", 0.6966, 0.1631, 0.6031], ["N", 0.7859, 0.0962, 0.299], ["B", 0.7787, 0.7824, 0.8152], ["Si", 0.7187, 0.5429, 0.5212], ["N", 0.3446, 0.0922, 0.2246], ["Si", 0.9693, 0.8052, 0.3954], ["N", 0.0597, 0.7565, 0.9046], ["B", 0.0174, 0.1354, 0.2336], ["N", 0.2922, 0.6775, 0.6069], ["N", 0.7922, 0.3192, 0.7379], ["Si", 0.9397, 0.5481, 0.4178], ["N", 0.1227, 0.3701, 0.9808], ["N", 0.3174, 0.2282, 0.4009], ["N", 0.4409, 0.8048, 0.4666], ["Si", 0.4219, 0.3652, 0.0721], ["Si", 0.6304, 0.2954, 0.119], ["B", 0.1613, 0.4709, 0.4588], ["N", 0.9396, 0.7652, 0.1018], ["N", 0.726, 0.3928, 0.503], ["Si", 0.267, 0.1517, 0.7312], ["N", 0.0048, 0.5326, 0.8611], ["N", 0.9049, 0.1476, 0.6609], ["B", 0.5438, 0.8028, 0.8008], ["B", 0.2998, 0.5505, 0.6118], ["N", 0.047, 0.4404, 0.43], ["N", 0.4942, 0.2421, 0.1333], ["N", 0.2381, 0.0114, 0.4536], ["N", 0.6317, 0.5852, 0.6288], ["N", 0.3472, 0.0725, 0.824], ["Si", 0.4919, 0.6972, 0.1094], ["N", 0.2622, 0.5932, 0.8863], ["B", 0.7138, 0.0736, 0.0626], ["N", 0.0348, 0.9917, 0.5337], ["Si", 0.1039, 0.9501, 0.2301], ["N", 0.8169, 0.9769, 0.5768], ["B", 0.3477, 0.2247, 0.5215], ["N", 0.3305, 0.9266, 0.6457], ["B", 0.6419, 0.673, 0.2757], ["Si", 0.9939, 0.3735, 0.2974], ["Si", 0.0768, 0.7518, 0.0544], ["Si", 0.8525, 0.9819, 0.2247], ["N", 0.5644, 0.3686, 0.6824], ["N", 0.8591, 0.8563, 0.3045], ["N", 0.2686, 0.1646, 0.0104], ["B", 0.3318, 0.0949, 0.1022], ["N", 0.6635, 0.767, 0.7882], ["N", 0.8642, 0.3952, 0.9316], ["N", 0.5669, 0.4123, 0.0466], ["B", 0.8797, 0.7038, 0.6029], ["B", 0.2968, 0.0194, 0.5625], ["N", 0.735, 0.1904, 0.1042], ["B", 0.3799, 0.8004, 0.3641], ["B", 0.937, 0.913, 0.5878], ["Si", 0.5231, 0.941, 0.9961], ["N", 0.6843, 0.7994, 0.5423], ["Si", 0.6274, 0.7288, 0.6544], ["N", 0.4801, 0.8799, 0.8694], ["Si", 0.1586, 0.4632, 0.0855], ["N", 0.151, 0.6141, 0.0599], ["Si", 0.7432, 0.4243, 0.3535], ["Si", 0.3675, 0.4957, 0.838], ["B", 0.8989, 0.2491, 0.7281], ["B", 0.5737, 0.8808, 0.2164], ["B", 0.2788, 0.7816, 0.161], ["N", 0.5545, 0.1853, 0.3467], ["N", 0.5294, 0.6167, 0.2345], ["N", 0.8537, 0.5946, 0.5375], ["B", 0.2656, 0.6369, 0.0062], ["N", 0.4079, 0.0276, 0.0291], ["Si", 0.5925, 0.4991, 0.7422], ["N", 0.501, 0.5439, 0.8478], ["N", 0.9378, 0.793, 0.5401], ["N", 0.8733, 0.4616, 0.318], ["N", 0.7049, 0.4886, 0.8451], ["N", 0.1335, 0.102, 0.2659], ["N", 0.6912, 0.3255, 0.2629], ["Si", 0.8719, 0.7292, 0.2298], ["B", 0.8081, 0.0953, 0.61], ["B", 0.5781, 0.3034, 0.3242], ["N", 0.6596, 0.561, 0.3744], ["B", 0.3419, 0.0868, 0.9417], ["Si", 0.1173, 0.6275, 0.8487], ["Si", 0.2429, 0.2928, 0.9356], ["N", 0.6359, 0.9769, 0.4577], ["B", 0.5453, 0.5249, 0.3135], ["Si", 0.8626, 0.5441, 0.9005], ["N", 0.6086, 0.6418, 0.026], ["N", 0.9814, 0.027, 0.1855], ["N", 0.8208, 0.637, 0.9964], ["Si", 0.583, 0.8422, 0.4385], ["N", 0.4919, 0.7668, 0.6933], ["Si", 0.0064, 0.386, 0.8922], ["N", 0.1651, 0.8402, 0.134], ["N", 0.1882, 0.5285, 0.5637], ["N", 0.0892, 0.8823, 0.3648], ["N", 0.2979, 0.4211, 0.1468], ["N", 0.7827, 0.9723, 0.0991], ["N", 0.5392, 0.0288, 0.6905], ["N", 0.9403, 0.2406, 0.2472], ["N", 0.8669, 0.7285, 0.7375], ["B", 0.1205, 0.962, 0.4543], ["N", 0.9999, 0.2867, 0.7874], ["B", 0.7512, 0.9303, 0.9892], ["N", 0.3316, 0.7992, 0.2664], ["Si", 0.4279, 0.9705, 0.7551], ["Si", 0.3735, 0.3659, 0.4019], ["N", 0.5011, 0.4056, 0.3351], ["N", 0.3634, 0.3746, 0.9343], ["N", 0.2553, 0.4524, 0.3716], ["N", 0.5714, 0.0048, 0.2377], ["B", 0.6094, 0.0954, 0.6437], ["Si", 0.6927, 0.3091, 0.6257], ["B", 0.1063, 0.2318, 0.7667], ["Si", 0.0241, 0.0503, 0.6646]]}, "run_times": ["r²SCAN and HSE06 on the channel's crystal in our DFT code (8 atoms): 40 s on 16 vCPUs (AMD EPYC).", "melt, quench and vibrations of the glass with PET-MAD, 6 runs (143 atoms): 3,336 to 3,526 s each on 4 vCPUs (AMD EPYC).", "r²SCAN relaxation of the glass in our DFT code, 5 runs (143 atoms): 139 to 373 s each on 16 vCPUs (AMD EPYC, Intel Xeon).", "levels of the glass in our DFT code, once with HSE06 and twice with dielectric-dependent PBE0, 5 runs (143 atoms): 157 to 304 s each on 16 vCPUs (AMD EPYC).", "r²SCAN relaxation of the glass in our DFT code, with no result: 268 s on 16 vCPUs (AMD EPYC).", "melt and quench of the insulator on the channel with PET-MAD, 10 runs (272 atoms): 706 to 1,615 s each on 16 vCPUs (AMD EPYC, Intel Xeon).", "r²SCAN relaxation of the stack in our DFT code, 10 runs (272 atoms): 162 to 262 s each on 16 vCPUs (AMD EPYC, Intel Xeon)."]}